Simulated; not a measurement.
{"formula": "SnTeSe", "space_group": "C2/m", "property": "one free layer's structure and bands, and the energy to peel it off the crystal", "method": {"name": "r²SCAN+rVV10, with HSE06 for the gap that is marked so", "program": "dft", "known_error": "In our tests its exfoliation energies lay within the wide scatter of measurements for three crystals and 35% under the one measurement for a fourth, the gaps of 11 monolayers were on average a fifth narrower than tunnelling spectra give on a substrate (which itself narrows them), and the ionisation energies of three dichalcogenides were within 0.15 eV of the usual values on a substrate, so that with the narrow gaps their affinities came out 0.4 to 0.6 eV too large, while wide-gap BN's ionisation energy was 1.5 eV too small. Those tests were all without HSE06."}, "notes": ["X lies along the layer's a, and Y along its b.", "The layer's other figures leave out spin–orbit coupling.", "The shortest contact between the crystal's layers is Te–Te.", "The layer was relaxed with about 14 Å of vacuum between its images, keeping its symmetry, and wasn't tested for distortions or unstable vibrations. Its cell is converged to about 0.3% by its stress, with any steps made between relaxations in fixed cells.", "The space group and the ground state are the bulk crystal's, as are the sizes of the errors in the later notes, though their warnings about the method hold for the layer too."], "caution": "Some of these results are doubtful; see the notes after them.", "values": {"exfoliation_energy_meV_per_Å2": 17.7, "exfoliation_energy_meV_per_atom": 81, "layer_band_gap_eV": 0.11, "layer_gap_is_direct": false, "layer_least_direct_gap_eV": 0.3, "layer_valence_top_at": "Y", "layer_conduction_bottom_at": "Γ", "layer_band_gap_hse06_eV": 0.38, "layer_band_gap_with_spin_orbit_eV": 0.16, "layer_ionisation_energy_eV": 5.47, "layer_electron_affinity_eV": 5.36, "layer_magnetic_order": "none", "layer_thickness_between_outermost_nuclei_Å": 3.56, "layer_strain_when_freed_percent": {"least": -0.6, "greatest": -0.4}, "layer_spacing_in_the_crystal_Å": 6.47, "shortest_contact_between_layers_Å": 3.77}, "structure": {"free_layer": {"layer_group_in_its_standard_setting": "p2_1/m11", "cell": {"a": 3.972, "b": 6.832, "gamma": 90.0}, "columns": ["element", "x", "y", "height_Å"], "atoms": [["Sn", 0.25, 0.744, -0.008], ["Sn", 0.75, 0.256, 0.008], ["Te", 0.25, 0.0841, -1.779], ["Te", 0.75, 0.9159, 1.779], ["Se", 0.75, 0.5807, -1.542], ["Se", 0.25, 0.4193, 1.542]], "relaxed_in": "r²SCAN+rVV10"}, "bulk_crystal": {"cell": {"a": 14.709, "b": 3.996, "c": 6.862, "beta": 118.46}, "sites": [["Sn", "4i", 0.2519, 0, 0.2457], ["Te", "4i", 0.1119, 0, 0.4384], ["Se", "4i", 0.3684, 0, 0.0366]], "relaxed_in": "r²SCAN+rVV10", "starting_structure": "a calculated one from the Alexandria database"}}, "ground_state": {"method": "r²SCAN+rVV10", "program": "dft", "energy_above_hull_meV_per_atom": 40, "magnetic_order": "none"}, "notes_on_the_results": {"notes": ["Where the edges lie is less sure than the gap, since other valleys may come close.", "In HSE06, by the DFT code, at the same positions and without spin–orbit coupling, the layer's gap is 0.38 eV, indirect by 0.20 eV. The crystal's gap in HSE06 is 0.32 eV.", "In the DFT code's r²SCAN+rVV10, the layer's gap is 0.16 eV with spin–orbit coupling and 0.11 eV without. The gaps alone don't show whether it has inverted the bands.", "The remaining notes are on the crystal's structure and ground state.", "In r²SCAN+rVV10, a gap as narrow as this crystal's is often half the real one, or less.", "Spin–orbit coupling takes the ground state's density of states at the Fermi level from 0.00 to 0.06 per eV per atom."]}, "run_times": {"this_property": ["r²SCAN+rVV10 single point, 9 runs (6 atoms, 1,232 k-points): 24 to 38 s each on 16 vCPUs (AMD EPYC), summing to 4.6 min.", "r²SCAN+rVV10 single point, 3 runs (6 atoms): from 9 s (30 k-points) to 25 s (112 k-points, cell with vacuum) on 4 vCPUs (AMD EPYC), summing to 46 s.", "r²SCAN+rVV10 relaxation in a fixed cell, 4 runs (6 atoms, 112 k-points, cell with vacuum): from 12 s to 15 s (both of those: 5 steps) on 16 vCPUs (AMD EPYC), summing to 53 s.", "r²SCAN+rVV10 single point with band energies, 4 runs (6 atoms, 40 k-points, cell with vacuum): from 13 s (bands at 87 k-points) to 13 s (bands at 57 k-points) on 16 vCPUs (AMD EPYC), summing to 52 s.", "r²SCAN+rVV10 single point with band energies, 2 runs (6 atoms, 40 k-points, bands at 22 k-points, cell with vacuum): 14 to 17 s each on 4 vCPUs (AMD EPYC).", "HSE06 single point with band energies, 3 runs (6 atoms, 30 k-points): from 22 s (bands at 9 k-points) to 24 s (bands at 10 k-points) on 32 vCPUs (AMD EPYC), summing to 70 s.", "HSE06 single point with band energies, 3 runs (6 atoms, 108 k-points): from 19 s (bands at 10 k-points) to 25 s (bands at 8 k-points) on 16 vCPUs (AMD EPYC), summing to 68 s.", "r²SCAN+rVV10+SOC single point with band energies, 2 runs (6 atoms, 30 k-points): 16 s (bands at 14 k-points) and 17 s (with a search for the band edges over many further k-points) on 16 vCPUs (AMD EPYC).", "Together these used 2.9 vCPU-hours."]}}